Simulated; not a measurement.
{"formula": "Zr3TaRu4", "space_group": "Pmmm", "property": "optical response and colour of a metal", "method": {"name": "r²SCAN", "program": "dft", "known_error": "In our tests on 21 metals, its reflectance near 633 nm missed the measured one by 4 percentage points in the median, but by 19 to 28 in copper, TiN and AuAl₂, and in an earlier test by 38 in VN."}, "notes": ["The spectrum is that of independent particles, without local fields or spin–orbit coupling. The free electrons' damping isn't calculated, but taken as 0.1 eV. The transitions between bands are smeared by 0.1 eV, and their lifetimes, which would smooth peaks and dips, are left out.", "A reflectance is a flat surface's at normal incidence, and the colour is that of its mirror reflection in daylight. They and ε are means over polarisations. The film is free-standing and has that mean ε, and the sunlight is AM1.5G. The sphere is far smaller than the wavelength, and a value for a range is a mean over photon energy.", "The lowest plasmon is taken as the first energy at which ε₁ rises through zero with an ε₂ under 2, or under 5 if that zero is sharp. The strongest peak of energy loss can lie far higher. Over 8 eV ε₁ often grazes zero, so the plasmon can be many eV wide, and another zero could have counted. Its energy hasn't been tested against measurement."], "structure": {"cell": {"a": 3.227, "b": 4.576, "c": 9.141}, "sites": [["Zr", "1a", 0, 0, 0], ["Zr", "2r", 0, 0.5, 0.2529], ["Ta", "1c", 0, 0, 0.5], ["Ru", "1f", 0.5, 0.5, 0], ["Ru", "1h", 0.5, 0.5, 0.5], ["Ru", "2s", 0.5, 0, 0.2593]], "relaxed_in": "r²SCAN", "starting_structure": "a calculated one from the Alexandria database"}, "values": {"unscreened_plasma_energy_of_free_electrons_eV": 4.56, "least_unscreened_plasma_energy_over_polarisations_eV": 4.0, "polarisation_of_plasmon_and_onset": "along a", "lowest_plasmon_eV": 12.52, "interband_onset_eV": null, "reflectance_percent": {"450 nm": 51, "550 nm": 51, "633 nm": 51, "650 nm": 51}, "permittivity_at_633_nm": {"ε1": 8.2, "ε2": 22}, "interband_ε2": {"0.5 eV": 59, "0.75 eV": 38, "1 eV": 28, "1.25 eV": 24, "1.5 eV": 20, "2 eV": 22, "3 eV": 21, "5 eV": 15}, "colour_CIELAB": {"L*": 77, "a*": 0, "b*": 0, "C*": 1}, "sunlight_absorbed_by_an_opaque_piece_percent": 44, "daylight_through_a_10_nm_film_percent": 20, "width_of_hyperbolic_range_eV": 0.0, "absorption_of_a_small_sphere_in_water_um2_per_um3": {"400 to 700 nm": 9.4, "700 to 1350 nm": 5.3}, "mean_interband_ε2_from_800_to_2500_nm": 32}, "ground_state": {"method": "r²SCAN", "program": "dft", "energy_above_hull_meV_per_atom": 22, "magnetic_order": "none"}, "notes_on_the_results": {"notes": ["The free electrons' plasma energy is 4.56 eV (4.9 along a, 4.7 along b and 4.0 along c). The plasmon is given for light polarised along a, where the crystal conducts best. That polarisation's ε₁ first rises through zero at 1.14 eV, but with an ε₂ of 27 that is too damped to count as a plasmon. The lowest zero that is sharp, or has little loss, is the plasmon at 12.52 eV.", "For light polarised along a, the ε₂ of the transitions between bands is already over 1 at 0.3 eV, the lowest energy that is looked at, so no onset is given. A clear window, in which it stays under 1 just above the plasmon, is looked for only where the plasmon lies under 5 eV.", "The absorption of a small sphere of it in water has no strong, clear peak between 0.5 and 5 eV, but rises to 36 μm² per μm³ by 5 eV. The sphere's plasmon needs ε₁ near −3.5 and a small ε₂.", "From 1.15 eV to 1.25 eV, ε₁ is negative for one polarisation and positive for another. But to count as hyperbolic it has to be larger in size than ε₂ in both, and no such range is 0.05 eV wide. Within that stretch it comes nearest at 1.20 eV, where ε is 1.3 + 26i along a, −1.3 + 26i along b and −0.51 + 25i along c."]}, "run_times": {"this_property": ["r²SCAN single point with independent-particle optics (8 atoms, 420 k-points, 210-point k-mesh for the optics, 141 bands, k·p interpolation between the k-points): 2.9 min on 4 vCPUs (Intel Xeon)."]}}